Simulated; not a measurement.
{"formula": "CaYGa3O7", "space_group": "Cmm2", "property": "band gap", "method": {"name": "HSE06, without phonons or spin–orbit coupling, but for the values that name the coupling", "program": "dft"}, "values": {"band_gap_eV": 4.95, "gap_type": "direct", "valence_top_at": "Γ", "conduction_bottom_at": "Γ", "least_direct_gap_eV": 4.95, "band_gap_with_spin_orbit_eV": 4.95}, "structure": {"cell": {"a": 11.045, "b": 11.114, "c": 5.171}, "sites": [["Ca", "4e", 0, 0.1597, 0], ["Y", "4d", 0.34, 0, 0.0342], ["Ga", "4c", 0.25, 0.25, 0.5185], ["Ga", "4d", 0.1468, 0, 0.4797], ["Ga", "4e", 0, 0.3559, 0.5549], ["O", "2a", 0, 0, 0.3177], ["O", "2b", 0, 0.5, 0.7343], ["O", "4d", 0.1522, 0, 0.8262], ["O", "4e", 0, 0.3708, 0.2077], ["O", "8f", 0.1248, 0.2853, 0.734], ["O", "8f", 0.2253, 0.1222, 0.3011]], "relaxed_in": "r²SCAN", "starting_structure": "a calculated one from the Materials Project"}, "ground_state": {"method": "r²SCAN", "program": "dft", "energy_above_hull_meV_per_atom": 57, "band_gap_eV": 3.89, "magnetic_order": "none"}, "notes_on_the_results": {"notes": ["Spin–orbit coupling doesn't change the gap in r²SCAN on this structure, and so is taken not to change HSE06's."], "on_the_method": {"known_error": "In our tests on crystals other than halides to which it gave 4 to 6 eV, HSE06 missed 14 measured band gaps by 0.4 eV on average, nearly always too narrow, and 28 edges of absorption by as much, either way."}}, "run_times": {"this_property": ["HSE06 single point (24 atoms, 16 k-points): 15 s on 16 vCPUs (AMD EPYC).", "r²SCAN+SOC single point with band energies (24 atoms, 24 k-points, with a search for the band edges over many further k-points): 88 s on 16 vCPUs (AMD EPYC).", "Together these used 27 vCPU-minutes.", "Of these, the runs added for a study of the band edges with spin–orbit coupling (methods run: r²SCAN+SOC) used 23 vCPU-minutes.", "A calculation may also rest on runs that weren't added for it."]}}